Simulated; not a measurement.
{"formula": "MgAu6Zn", "space_group": "P4/mmm", "property": "relaxed structure and formation energy", "method": {"name": "r²SCAN", "program": "dft", "known_error": "On alloys and other crystals with few anions or none in our tests, it missed measured formation enthalpies by 0.05 eV per atom and volumes by 1.5% on average. Its competing phases and elements may have used any of our builds. Put on one zero, their energies agreed within 0.13 meV per atom in nine of ten, but about one magnetic run in fifty ended in another state."}, "notes": ["A learned potential took the relaxation's first steps, and DFT finished it. No distortion of lower symmetry was looked for, except any that an order of spins or orbitals brings, so the crystal may be unstable against one.", "The values with spin–orbit coupling rest on a further run, with no atom moved. All the others leave it out.", "The hull is built from a list of measured and predicted phases of these elements, in the same method. Most of those were relaxed by a learned potential and then loosely by DFT, which in a few left the potential's cell as it was.", "In our tests the cohesive energies of 22 transition metals missed by 0.4 eV per atom on average, and a compound carries its elements' errors in proportion.", "The states at the Fermi level are averaged over about 0.1 eV.", "A label such as Au1 counts that element's sites, in the structure's order.", "The formation energy is relative to hcp Mg, fcc Au and hcp Zn.", "Our list of phases has no other structure of this formula, so none was compared."], "structure": {"cell": {"a": 4.105, "c": 8.059}, "sites": [["Mg", "1a", 0, 0, 0], ["Au", "1c", 0.5, 0.5, 0], ["Au", "1d", 0.5, 0.5, 0.5], ["Au", "4i", 0, 0.5, 0.2529], ["Zn", "1b", 0, 0, 0.5]], "relaxed_in": "r²SCAN", "before_relaxation": {"source": "a calculated one from the Alexandria database", "space_group": "P4/mmm", "cell": {"a": 4.127, "c": 8.24}, "sites": [["Mg", "1a", 0, 0, 0], ["Au", "1c", 0.5, 0.5, 0], ["Au", "1d", 0.5, 0.5, 0.5], ["Au", "4i", 0, 0.5, 0.252], ["Zn", "1b", 0, 0, 0.5]]}}, "values": {"formation_energy_eV_per_atom": -0.258, "energy_above_hull_meV_per_atom": 20, "cohesive_energy_eV_per_atom": 3.22, "band_gap_eV": 0.0, "states_at_fermi_level_per_eV_per_atom": 0.3, "unenhanced_sommerfeld_coefficient_mJ_per_K2_per_mol_of_atoms": 0.7, "density_g_per_cm3": 15.55, "volume_Å3_per_atom": 16.97, "magnetic_order": "none", "formation_energy_with_spin_orbit_eV_per_atom": -0.268, "band_gap_with_spin_orbit_eV": 0.0, "states_at_fermi_level_with_spin_orbit_per_eV_per_atom": 0.31, "dimensions_of_bonding": 3, "is_polar": false, "nearest_neighbours_Å": {"Au–Au": 2.86, "Au–Zn": 2.86, "Mg–Au": 2.89}, "neighbours": {"Mg": "12 Au (8 at 2.89 and 4 at 2.90 Å) [cuboctahedron]", "Au1": "8 Au at 2.89 Å and 4 Mg at 2.90 Å [cuboctahedron]", "Au2": "8 Au at 2.86 Å and 4 Zn at 2.90 Å [cuboctahedron]", "Au3": "8 Au (2 at 2.86, 2 at 2.89 and 4 at 2.90 Å), 2 Zn at 2.86 Å and 2 Mg at 2.89 Å [cuboctahedron]", "Zn": "12 Au (8 at 2.86 and 4 at 2.90 Å) [cuboctahedron]"}, "lowest_mixture_of_other_formulas": [{"formula": "Mg3Au10", "space_group": "P6_3/m", "share_of_atoms": 0.542, "formation_energy_eV_per_atom": -0.382, "structure_is_by_analogy": true}, {"formula": "Au3Zn", "space_group": "Cmce", "share_of_atoms": 0.375, "formation_energy_eV_per_atom": -0.149, "structure_is_from": "the Materials Project"}, {"formula": "Au5Zn3", "space_group": "Ibam", "share_of_atoms": 0.083, "formation_energy_eV_per_atom": -0.192, "structure_is_from": "the Materials Project"}], "energy_above_that_mixture_meV_per_atom": 20}, "notes_on_the_results": {"notes": ["No lower state came from starting with parallel spins."]}, "run_times": {"relaxation_and_ground_state": ["The learned potential PET-MAD, first guess at the structure, which DFT may not use (8 atoms): 11 s on 4 vCPUs (Intel Xeon).", "r²SCAN single point, 5 runs (8 atoms): from 8 s (216 k-points, light settings) to 16 s (648 k-points) on 4 vCPUs (AMD EPYC), summing to 59 s.", "r²SCAN relaxation (8 atoms, 294 k-points, 6 steps): 19 s on 4 vCPUs (AMD EPYC).", "r²SCAN relaxation (8 atoms, 648 k-points, 7 steps): 13 s on 16 vCPUs (AMD EPYC).", "r²SCAN single point with band energies (8 atoms, 384 k-points, bands at 160 k-points): 19 s on 4 vCPUs (AMD EPYC).", "r²SCAN single point with density of states (8 atoms, 128 k-points, 1,024-point k-mesh for the density of states): 17 s on 4 vCPUs (AMD EPYC).", "r²SCAN+SOC single point with density of states (8 atoms, 128 k-points, 1,024-point k-mesh for the density of states): 18 s on 16 vCPUs (AMD EPYC).", "Together these used 17 vCPU-minutes."]}}